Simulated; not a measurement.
{"formula": "Ag2OsBr6", "space_group": "R-3", "property": "magnetic ordering temperature, exchange couplings and magnons", "method": {"name": "r²SCAN+rVV10 fit to collinear orders' energies, with a classical Monte Carlo", "program": "The DFT code and UppASD 6.0.2", "known_error": "On insulators in our tests, it came within a quarter of the measured ordering temperature for 8 of 17, and was mostly too high."}, "notes": ["These values belong to the calculated collinear order, which may well not be the real one, and another order would have others.", "The couplings are from the energies of collinear orders, with the relaxed crystal held. 10 runs were made, in cells of up to 36 atoms. The k-meshes have 24 to 49 points. The order's distortion, which is averaged out of the structure, is left out of these runs too. It lowers the calculated order, so the model can understate that order's stability and its ordering temperature.", "The Curie–Weiss temperature is much rougher than an ordering temperature, and can have the wrong sign where couplings compete.", "With the same couplings, quantum spins S would have mean-field and Curie–Weiss temperatures (S + 1)/S times as large as these classical ones.", "The values leave out spin–orbit coupling.", "The remaining notes are on the crystal's structure and ground state.", "Without a U, the gap in r²SCAN+rVV10 of a compound with moments on an open d shell can be several times too narrow.", "The magnetic orders were compared without spin–orbit coupling, which is strong on Os, and can change which is lowest.", "r²SCAN+rVV10 can choose the wrong magnetic order, or give one to a crystal that really has none."], "caution": "Some of these results are doubtful; see the notes after them.", "values": {"neel_temperature_K": null}, "structure": {"cell": {"a": 6.862, "c": 17.364}, "sites": [["Ag", "6c", 0, 0, 0.3075], ["Os", "3a", 0, 0, 0], ["Br", "18f", 0.0307, 0.3104, 0.0829]], "relaxed_in": "r²SCAN+rVV10", "starting_structure": "a calculated one, made by putting other elements into a structure from the Materials Project or the Crystallography Open Database and relaxing it with the learned potential PET-OMat"}, "ground_state": {"method": "r²SCAN+rVV10", "program": "dft", "energy_above_hull_meV_per_atom": 2, "magnetic_order": "antiferromagnetic"}, "notes_on_the_results": {"notes": ["The fit is too poor for any of the figures below to be given as a value. Such a misfit comes from couplings of more than two spins, from orbitals that are filled differently in different orders, or from longer couplings than could be fitted.", "They are fitted to E = −Σ J e·e over pairs of unit vectors, so a positive J favours parallel spins. There are 2 couplings, out to 7.0 Å, which take in those of longer bonds. Of the couplings, 1 is too small to tell from none, and taken as none. The fit misses the energies by 2.3 meV per spin, where those energies span 6.2 meV per spin. The spins are Os 2.0 μB, by the orders' net moments.", "The chief couplings in meV, each with the first atom's number of such neighbours and how their spins lie: Os–Os +0.85 (6 at 6.86 Å, 67% opposed).", "All of one atom's couplings add up to: Os −1.70 meV. In such a sum each counts as positive where it favours this order. In the model, parallel spins lie 3.4 meV per spin below this order, with the structure held.", "Cooled in UppASD, the model ends in a spiral or canted state, 3.4 meV per spin below this order. In that state the Os–Os pairs at 6.86 Å that are opposed in this order have a mean cosine of +1.00. The gain is under twice what the fit misses its own energies by, so it doesn't show which state is really lower.", "In a classical Monte Carlo (UppASD) the cooled state orders at 9.1 K, against 20 K in mean field. That state isn't the collinear order that was calculated. In one direction its order has next to no stiffness, since its layers or chains are hardly coupled or since couplings cancel, and a lone layer or chain of such spins never quite orders. So the Monte Carlo's figure is only an estimate: the temperature at which the order spreads across the finite sample that was simulated, or across one of its layers. Whether and where the real crystal orders would depend on its anisotropy and on quantum fluctuations, which are left out. The Curie–Weiss temperature is +20 K for these classical spins.", "The remaining notes are on the crystal's structure and ground state.", "The crystal's relaxation moved far from the starting structure.", "In its magnetic order, a distortion strains the crystal by up to 0.5% and shifts atoms by up to 0.04 Å, which is averaged out in the structure that is given."]}, "run_times": {"this_property": ["r²SCAN+rVV10 single point, 10 runs (spin-polarised): from 12 s (18 atoms, 49 k-points) to 96 s (36 atoms, 24 k-points) on 16 vCPUs (Intel Xeon), summing to 8.0 min.", "UppASD, classical Heisenberg Monte Carlo temperature scan with the model's ground state (2 spins and 6 couplings per cell, supercells of some thousands of spins): 80 s on 16 vCPUs (AMD EPYC).", "Together these used 2.5 vCPU-hours."]}}